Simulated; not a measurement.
{"series": "Zn on the Al site of amorphous Al₂O₃ in a stack of amorphous Al₂O₃ on amorphous InGaZn₄O₇, by its depth at interface 1, amorphous InGaZn₄O₇ under amorphous Al₂O₃", "what_changes": "its depth, and with it the local bonds and strain, and the potential of any built-in field, which in a glass is an accident of this small cell", "about": "These values are gathered from the members' own records, and the series may have further members that aren't given here. A pair of members is compared in the methods that have both. The methods disagree on it if two put it in opposite orders, each by more than any stated margin, and it's otherwise too close to tell if one is within that margin. Signs are counted likewise. A percentage is null where the mean size is within the margin. Agreement between methods doesn't show that they're right.", "quantities": [{"quantity": "the level 0/−1, in eV over the valence edge of amorphous InGaZn₄O₇", "methods_and_checks": ["Plane-wave PAW DFT, with waves that fade out about a cutoff of 510 eV and end at 561, the one k-point (¼, ¼, ¼) and 0.01 eV of Gaussian smearing. The meta-GGA r²SCAN and the screened hybrid HSE06 each relaxed all the atoms, at a fixed lattice. Each cell is a periodic stack of 200 to 350 atoms or so, and a charge's images are corrected for in a model of layered dielectrics. Each charge has the lowest form that a search found near that site with the charge kept at the defect. Where a level lies outside the stack's gap, one of its charges is only metastable, and may lie several eV over a form that gives its carrier to the bands. A layer's band edges are calculated apart, in the same functional on a k-mesh, and lined up by the potential at its inner atoms. They are the bulk material's, and lack a thin layer's confinement, though a monolayer's are those of the lone sheet. A crystal's have r²SCAN's shift from spin–orbit coupling, which nothing else has, and a glass's lie in the tails of its bands. Against 10 measured levels of dangling bonds at Si and SiC under SiO₂, HSE06 was 0.58 eV off on average (28% of the gap). That failed our check, as it did no better between like cases than predicting no change. On Si its +1/0 levels were on average 0.31 eV too low (28%), and its 0/−1 levels 0.13 eV too high (12%). On SiC those of a C adatom over a second-layer C, which may not be the measured centre, were 2.01 eV too high (62%). Against 46 measured levels of main-group defects in bulk crystals, placed in the middle of such stacks' channels, HSE06 gave a value for 43, and was 0.13 eV off on average (7% of the gap). That missed our marks, but beat predicting no change between like cases. Against 24 measured levels of transition metals placed likewise, HSE06 was 0.18 eV off on average (13% of the gap). That passed our check. Against 9 measured levels in insulators, which are less surely assigned, HSE06 gave a value for 7, and was 0.54 eV off on average (8% of the insulator's calculated gap), mostly too low. That missed our marks, but beat predicting no change between like cases. Against 36 measured valence offsets at insulators, HSE06 was 0.73 eV off on average (36% of their size), mostly too low. That missed our marks, but beat predicting no change between like cases. HSE06's isotropic hyperfine couplings were a median of 22% from 9 measured ones. That missed our marks, but beat predicting no change between like cases."], "members": [{"member": "0.4 Å into the amorphous InGaZn₄O₇ from interface 1, amorphous InGaZn₄O₇ under amorphous Al₂O₃ (at Al146, which was bonded to five O)", "HSE06": 0.7, "HISS": 1.05, "TASK": -0.09, "r²SCAN": 0.05}, {"member": "0.9 Å into the amorphous Al₂O₃ from interface 1, amorphous InGaZn₄O₇ under amorphous Al₂O₃ (at Al163, which was bonded to four O)", "note": "In charge 0 the atoms ended in different forms in HSE06 and r²SCAN, so part of their difference is one of structure.", "HSE06": 0.63, "HISS": 1.12, "TASK": -0.26, "r²SCAN": 0.05}, {"member": "5.2 Å into the amorphous Al₂O₃ from interface 1, amorphous InGaZn₄O₇ under amorphous Al₂O₃ (at Al160, which was bonded to four O)", "note": "In HSE06 these two charges are never the lowest together. In HSE06's charge +1 the stack's own anions have bonded to each other (O134–O137), which takes two holes. A level that makes such a bond may be the stack's own, and the search reaches it beside only some defects.", "HSE06": 0.89, "HISS": 1.21, "TASK": -0.09, "r²SCAN": 0.15}], "agreement": {"margin": 0.05, "HISS against HSE06": {"on_each_member's_sign": {"agree": 3, "disagree": 0}, "on_each_pair's_order": {"agree": 2, "disagree": 1}, "mean_difference": 0.387, "mean_absolute_difference_as_percent_of_the_mean_size": 52.3, "mean_absolute_difference_in_changes_between_members_as_percent_of_their_mean_size": 65.4}, "TASK against HSE06": {"on_each_member's_sign": {"agree": 0, "disagree": 3}, "on_each_pair's_order": {"agree": 2, "disagree": 0, "too_close_to_tell": 1}, "mean_difference": -0.887, "mean_absolute_difference_as_percent_of_the_mean_size": 119.8, "mean_absolute_difference_in_changes_between_members_as_percent_of_their_mean_size": 73.1}, "r²SCAN against HSE06": {"on_each_member's_sign": {"agree": 1, "disagree": 0, "too_close_to_tell": 2}, "on_each_pair's_order": {"agree": 2, "disagree": 0, "too_close_to_tell": 1}, "mean_difference": -0.657, "mean_absolute_difference_as_percent_of_the_mean_size": 88.7, "mean_absolute_difference_in_changes_between_members_as_percent_of_their_mean_size": 61.5}}}, {"quantity": "the formation energy of charge 0, in eV, with atoms exchanged with their elements", "methods_and_checks": ["Plane-wave PAW DFT, with waves that fade out about a cutoff of 510 eV and end at 561, the one k-point (¼, ¼, ¼) and 0.01 eV of Gaussian smearing. The meta-GGA r²SCAN and the screened hybrid HSE06 each relaxed all the atoms, at a fixed lattice. Each cell is a periodic stack of 200 to 350 atoms or so, and a charge's images are corrected for in a model of layered dielectrics. Each charge has the lowest form that a search found near that site with the charge kept at the defect. Where a level lies outside the stack's gap, one of its charges is only metastable, and may lie several eV over a form that gives its carrier to the bands. A layer's band edges are calculated apart, in the same functional on a k-mesh, and lined up by the potential at its inner atoms. They are the bulk material's, and lack a thin layer's confinement, though a monolayer's are those of the lone sheet. A crystal's have r²SCAN's shift from spin–orbit coupling, which nothing else has, and a glass's lie in the tails of its bands. Against 10 measured levels of dangling bonds at Si and SiC under SiO₂, HSE06 was 0.58 eV off on average (28% of the gap). That failed our check, as it did no better between like cases than predicting no change. On Si its +1/0 levels were on average 0.31 eV too low (28%), and its 0/−1 levels 0.13 eV too high (12%). On SiC those of a C adatom over a second-layer C, which may not be the measured centre, were 2.01 eV too high (62%). Against 46 measured levels of main-group defects in bulk crystals, placed in the middle of such stacks' channels, HSE06 gave a value for 43, and was 0.13 eV off on average (7% of the gap). That missed our marks, but beat predicting no change between like cases. Against 24 measured levels of transition metals placed likewise, HSE06 was 0.18 eV off on average (13% of the gap). That passed our check. Against 9 measured levels in insulators, which are less surely assigned, HSE06 gave a value for 7, and was 0.54 eV off on average (8% of the insulator's calculated gap), mostly too low. That missed our marks, but beat predicting no change between like cases. Against 36 measured valence offsets at insulators, HSE06 was 0.73 eV off on average (36% of their size), mostly too low. That missed our marks, but beat predicting no change between like cases. HSE06's isotropic hyperfine couplings were a median of 22% from 9 measured ones. That missed our marks, but beat predicting no change between like cases."], "members": [{"member": "0.4 Å into the amorphous InGaZn₄O₇ from interface 1, amorphous InGaZn₄O₇ under amorphous Al₂O₃ (at Al146, which was bonded to five O)", "HSE06": 5.58, "HISS": 5.86, "r²SCAN": 5.43}, {"member": "0.9 Å into the amorphous Al₂O₃ from interface 1, amorphous InGaZn₄O₇ under amorphous Al₂O₃ (at Al163, which was bonded to four O)", "note": "In charge 0 the atoms ended in different forms in HSE06 and r²SCAN, so part of their difference is one of structure.", "HSE06": 6.04, "HISS": 6.24, "r²SCAN": 5.84}, {"member": "5.2 Å into the amorphous Al₂O₃ from interface 1, amorphous InGaZn₄O₇ under amorphous Al₂O₃ (at Al160, which was bonded to four O)", "note": "In HSE06's charge +1 the stack's own anions have bonded to each other (O134–O137), which takes two holes. A level that makes such a bond may be the stack's own, and the search reaches it beside only some defects.", "HSE06": 5.66, "HISS": 6.05, "r²SCAN": 5.59}], "agreement": {"margin": 0.05, "all methods": {"on_each_member's_sign": {"agree": 3, "disagree": 0}, "on_each_pair's_order": {"agree": 3, "disagree": 0}}, "HISS against HSE06": {"on_each_member's_sign": {"agree": 3, "disagree": 0}, "on_each_pair's_order": {"agree": 3, "disagree": 0}, "mean_difference": 0.29, "mean_absolute_difference_as_percent_of_the_mean_size": 5.0, "mean_absolute_difference_in_changes_between_members_as_percent_of_their_mean_size": 41.3}, "r²SCAN against HSE06": {"on_each_member's_sign": {"agree": 3, "disagree": 0}, "on_each_pair's_order": {"agree": 3, "disagree": 0}, "mean_difference": -0.14, "mean_absolute_difference_as_percent_of_the_mean_size": 2.4, "mean_absolute_difference_in_changes_between_members_as_percent_of_their_mean_size": 28.3}}}, {"quantity": "the formation energy of charge −1, in eV, with atoms exchanged with their elements and the Fermi level at the valence edge of amorphous InGaZn₄O₇", "methods_and_checks": ["Plane-wave PAW DFT, with waves that fade out about a cutoff of 510 eV and end at 561, the one k-point (¼, ¼, ¼) and 0.01 eV of Gaussian smearing. The meta-GGA r²SCAN and the screened hybrid HSE06 each relaxed all the atoms, at a fixed lattice. Each cell is a periodic stack of 200 to 350 atoms or so, and a charge's images are corrected for in a model of layered dielectrics. Each charge has the lowest form that a search found near that site with the charge kept at the defect. Where a level lies outside the stack's gap, one of its charges is only metastable, and may lie several eV over a form that gives its carrier to the bands. A layer's band edges are calculated apart, in the same functional on a k-mesh, and lined up by the potential at its inner atoms. They are the bulk material's, and lack a thin layer's confinement, though a monolayer's are those of the lone sheet. A crystal's have r²SCAN's shift from spin–orbit coupling, which nothing else has, and a glass's lie in the tails of its bands. Against 10 measured levels of dangling bonds at Si and SiC under SiO₂, HSE06 was 0.58 eV off on average (28% of the gap). That failed our check, as it did no better between like cases than predicting no change. On Si its +1/0 levels were on average 0.31 eV too low (28%), and its 0/−1 levels 0.13 eV too high (12%). On SiC those of a C adatom over a second-layer C, which may not be the measured centre, were 2.01 eV too high (62%). Against 46 measured levels of main-group defects in bulk crystals, placed in the middle of such stacks' channels, HSE06 gave a value for 43, and was 0.13 eV off on average (7% of the gap). That missed our marks, but beat predicting no change between like cases. Against 24 measured levels of transition metals placed likewise, HSE06 was 0.18 eV off on average (13% of the gap). That passed our check. Against 9 measured levels in insulators, which are less surely assigned, HSE06 gave a value for 7, and was 0.54 eV off on average (8% of the insulator's calculated gap), mostly too low. That missed our marks, but beat predicting no change between like cases. Against 36 measured valence offsets at insulators, HSE06 was 0.73 eV off on average (36% of their size), mostly too low. That missed our marks, but beat predicting no change between like cases. HSE06's isotropic hyperfine couplings were a median of 22% from 9 measured ones. That missed our marks, but beat predicting no change between like cases."], "members": [{"member": "0.4 Å into the amorphous InGaZn₄O₇ from interface 1, amorphous InGaZn₄O₇ under amorphous Al₂O₃ (at Al146, which was bonded to five O)", "HSE06": 6.28, "HISS": 6.91, "r²SCAN": 5.49}, {"member": "0.9 Å into the amorphous Al₂O₃ from interface 1, amorphous InGaZn₄O₇ under amorphous Al₂O₃ (at Al163, which was bonded to four O)", "note": "In charge 0 the atoms ended in different forms in HSE06 and r²SCAN, so part of their difference is one of structure.", "HSE06": 6.67, "HISS": 7.36, "r²SCAN": 5.89}, {"member": "2.1 Å into the amorphous Al₂O₃ from interface 1, amorphous InGaZn₄O₇ under amorphous Al₂O₃ (at Al192, which was bonded to four O)", "HSE06": 6.26, "HISS": 6.97, "r²SCAN": 5.46}, {"member": "5.2 Å into the amorphous Al₂O₃ from interface 1, amorphous InGaZn₄O₇ under amorphous Al₂O₃ (at Al160, which was bonded to four O)", "note": "In HSE06's charge +1 the stack's own anions have bonded to each other (O134–O137), which takes two holes. A level that makes such a bond may be the stack's own, and the search reaches it beside only some defects.", "HSE06": 6.55, "HISS": 7.25, "r²SCAN": 5.75}], "agreement": {"margin": 0.05, "all methods": {"on_each_member's_sign": {"agree": 4, "disagree": 0}, "on_each_pair's_order": {"agree": 5, "disagree": 0, "too_close_to_tell": 1}}, "HISS against HSE06": {"on_each_member's_sign": {"agree": 4, "disagree": 0}, "on_each_pair's_order": {"agree": 5, "disagree": 0, "too_close_to_tell": 1}, "mean_difference": 0.683, "mean_absolute_difference_as_percent_of_the_mean_size": 10.6, "mean_absolute_difference_in_changes_between_members_as_percent_of_their_mean_size": 16.7}, "r²SCAN against HSE06": {"on_each_member's_sign": {"agree": 4, "disagree": 0}, "on_each_pair's_order": {"agree": 5, "disagree": 0, "too_close_to_tell": 1}, "mean_difference": -0.792, "mean_absolute_difference_as_percent_of_the_mean_size": 12.3, "mean_absolute_difference_in_changes_between_members_as_percent_of_their_mean_size": 4.7}}}]}